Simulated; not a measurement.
{"material": "amorphous Ta₀.₉Sr₀.₁O₂.₃₅ on Si", "family": "amorphous insulators on silicon, germanium and other cubic channels", "design": {"channel": "Si", "host": "Ta", "guest": "Sr", "share": 0.1, "nitrogen": 0}, "what": "one periodic stack of amorphous Ta₀.₉Sr₀.₁O₂.₃₅ and Si(001), with two interfaces", "formula": "Sr3Ta28O89Si88", "method": "A stack is periodic, with two abrupt interfaces on Si(001), and has no native oxide, interlayer, hydrogen or fixed charge. The insulator has just enough extra anions to take the electrons of the faces' cut bonds. The insulator was melted and quenched between the faces by the learned potential PET-MAD, with every mass set to 25 u, under restraints that keep the channel whole, its back bonds free of anions, the anions apart and the film unpolarised. Then r²SCAN relaxed it for up to about eight steps at one k-point, with the channel's inner planes held, and lined up the two sides by the potentials at their atoms. The insulator's edges are medians over 6 cells of the glass alone, which PET-MAD quenched and r²SCAN relaxed. They are from PBE0 with 1/ε∞ of exact exchange, in one snapshot of PET-MAD's zero-point and 300 K vibrations. The channel's edges are HSE06's at r²SCAN's lattice, with the valence edge raised as spin–orbit coupling raises r²SCAN's. The code is our DFT code, but for the channel's lattice and spin–orbit shift and the glass's ε∞, which are VASP's.", "check_against_measurements": {"summary": "This method failed its check, against internal photoemission from one group on 12 channels and photoemission from seven groups on silicon. Between channels, a change in the insulator's conduction edge over the channel's valence edge was 0.68 eV off (root mean square), where 0.5 was allowed and predicting no change gives 0.70. A change of insulator was 0.69 eV off for electrons, against 0.64, and 0.87 for holes, against 0.92. Without silica, both were about twice as far off as predicting no change. Against internal photoemission, the conduction edges of insulators other than silica lay 0.5 eV too low on silicon, on average, and 0.5 eV too high on germanium. Barriers for holes were 0.7 eV too high on average, and Al₂O₃'s and HfO₂'s on silicon 0.9 to 2.3 eV too high. Nine of the alloy channels weren't compared, SiGe among them. The channel's gap, which the barrier for electrons subtracts, is unchecked, as are the density, the permittivity and the bonds.", "properties": {}}, "caveats": ["The potential feels no long-range field, and it sets where the ions near the interface end up, and so the interface's dipole. Melting eight pairs again in r²SCAN moved their mean barriers by up to 0.7 eV, and the standard errors leave that out.", "A stack has a gap if r²SCAN gives it over 0.3 eV at its one k-point. The others are averaged in, and the mean is unsound if they are the majority.", "By our own rule, a cell is partly crystallised if its cations' strongest Bragg peak is over half a perfect crystal's. Glassy ones have 0.15 to 0.4 of it, and some lie between.", "The hybrid's gaps of these glasses can miss those of real films by about 2 eV either way. Silica's is 9.9 eV against a measured 8.9 (Afanas'ev and Stesmans, 2000)."], "against_photoemission": "This very pair wasn't compared. In the check's Ta₂O₅ on Si, the barrier for holes is 0.53 eV above one group's measured value. This design may miss by another amount.", "this_stack": {"electron_barrier_ev": 1.083, "hole_barrier_ev": 3.534, "r2scan_gap_at_one_k_point_ev": 1.119}, "mean_of_all_stacks": {"electron_barrier_ev": 0.849, "hole_barrier_ev": 3.768, "percent_with_a_gap": 90.0}, "partly_crystallised": false, "strongest_bragg_peak_of_the_cations": 0.312, "mean_atom_of_the_channel_faces": {"bonds_to_insulator_anions": 2.0, "bonds_to_insulator_cations": 0.0, "bonds_along_the_face": 0.0, "share_with_under_four_bonds": 0.0}, "largest_force_left_ev_angstrom": 0.107, "quench_ps": 13.8, "structure_from_learned_potential": {"lattice_angstrom": [[10.88, 0.0, 0.0], [0.0, 10.88, 0.0], [0.0, 0.0, 33.232]], "sites_fractional": [["Si", 0.9885, 0.9729, 0.4089], ["Si", 0.2876, 0.2689, 0.4095], ["Si", 0.0392, 0.5167, 0.414], ["Si", 0.2257, 0.7405, 0.4065], ["Si", 0.5163, 0.0277, 0.408], ["Si", 0.7203, 0.2314, 0.4066], ["Si", 0.4865, 0.4833, 0.4133], ["Si", 0.7764, 0.7725, 0.4121], ["Si", 0.1357, 0.3743, 0.3709], ["Si", 0.3823, 0.1311, 0.3646], ["Si", 0.1198, 0.8726, 0.3635], ["Si", 0.3783, 0.6269, 0.3716], ["Si", 0.6201, 0.3787, 0.3675], ["Si", 0.8786, 0.1256, 0.3715], ["Si", 0.6276, 0.8753, 0.3715], ["Si", 0.8805, 0.6195, 0.3734], ["Si", 0.0031, 0.2519, 0.3299], ["Si", 0.251, 0.0022, 0.3269], ["Si", 0.994, 0.7433, 0.3267], ["Si", 0.2539, 0.5025, 0.3285], ["Si", 0.5034, 0.2546, 0.3248], ["Si", 0.7515, 0.0014, 0.3289], ["Si", 0.5021, 0.7511, 0.3295], ["Si", 0.7531, 0.5025, 0.3293], ["Si", 0.125, 0.125, 0.2865], ["Si", 0.375, 0.375, 0.2865], ["Si", 0.125, 0.625, 0.2865], ["Si", 0.375, 0.875, 0.2865], ["Si", 0.625, 0.125, 0.2865], ["Si", 0.875, 0.375, 0.2865], ["Si", 0.625, 0.625, 0.2865], ["Si", 0.875, 0.875, 0.2865], ["Si", 0.0, 0.0, 0.2455], ["Si", 0.25, 0.25, 0.2455], ["Si", 0.0, 0.5, 0.2455], ["Si", 0.25, 0.75, 0.2455], ["Si", 0.5, 0.0, 0.2455], ["Si", 0.75, 0.25, 0.2455], ["Si", 0.5, 0.5, 0.2455], ["Si", 0.75, 0.75, 0.2455], ["Si", 0.125, 0.375, 0.2046], ["Si", 0.375, 0.125, 0.2046], ["Si", 0.125, 0.875, 0.2046], ["Si", 0.375, 0.625, 0.2046], ["Si", 0.625, 0.375, 0.2046], ["Si", 0.875, 0.125, 0.2046], ["Si", 0.625, 0.875, 0.2046], ["Si", 0.875, 0.625, 0.2046], ["Si", 0.0, 0.25, 0.1637], ["Si", 0.25, 0.0, 0.1637], ["Si", 0.0, 0.75, 0.1637], ["Si", 0.25, 0.5, 0.1637], ["Si", 0.5, 0.25, 0.1637], ["Si", 0.75, 0.0, 0.1637], ["Si", 0.5, 0.75, 0.1637], ["Si", 0.75, 0.5, 0.1637], ["Si", 0.125, 0.125, 0.1228], ["Si", 0.375, 0.375, 0.1228], ["Si", 0.125, 0.625, 0.1228], ["Si", 0.375, 0.875, 0.1228], ["Si", 0.625, 0.125, 0.1228], ["Si", 0.875, 0.375, 0.1228], ["Si", 0.625, 0.625, 0.1228], ["Si", 0.875, 0.875, 0.1228], ["Si", 0.9992, 0.0001, 0.0791], ["Si", 0.2519, 0.2471, 0.0807], ["Si", 0.9992, 0.5022, 0.0848], ["Si", 0.2458, 0.7532, 0.0827], ["Si", 0.4996, 0.999, 0.0813], ["Si", 0.7492, 0.2485, 0.08], ["Si", 0.5, 0.4968, 0.0809], ["Si", 0.7501, 0.7514, 0.0814], ["Si", 0.1215, 0.3794, 0.045], ["Si", 0.3722, 0.117, 0.0382], ["Si", 0.126, 0.8724, 0.0381], ["Si", 0.3661, 0.6224, 0.0439], ["Si", 0.6222, 0.3728, 0.0375], ["Si", 0.8709, 0.1213, 0.0367], ["Si", 0.6245, 0.8729, 0.04], ["Si", 0.8803, 0.6257, 0.0433], ["Si", 0.9816, 0.2797, 0.0036], ["Si", 0.277, 0.9642, 0.9956], ["Si", 0.017, 0.7262, 0.9989], ["Si", 0.2208, 0.5208, 0.003], ["Si", 0.515, 0.2207, 0.9974], ["Si", 0.722, 0.0133, 0.9952], ["Si", 0.4797, 0.7544, 0.004], ["Si", 0.7782, 0.4848, 0.0028], ["O", 0.4473, 0.5083, 0.9101], ["Ta", 0.785, 0.3233, 0.8666], ["O", 0.1292, 0.5832, 0.6067], ["O", 0.3981, 0.9316, 0.606], ["O", 0.3848, 0.3755, 0.4257], ["O", 0.7588, 0.7129, 0.5361], ["O", 0.3087, 0.7191, 0.5587], ["O", 0.7663, 0.9467, 0.9543], ["O", 0.394, 0.0375, 0.8865], ["O", 0.4775, 0.5298, 0.8287], ["O", 0.4332, 0.001, 0.4478], ["O", 0.2341, 0.9975, 0.9506], ["Ta", 0.38, 0.7489, 0.7127], ["Ta", 0.0339, 0.2123, 0.9086], ["O", 0.9492, 0.7827, 0.9596], ["O", 0.6477, 0.2223, 0.8563], ["O", 0.4124, 0.2798, 0.8725], ["O", 0.9612, 0.3815, 0.891], ["Ta", 0.3507, 0.3618, 0.9195], ["Ta", 0.5195, 0.1314, 0.5479], ["O", 0.7521, 0.833, 0.698], ["Ta", 0.4555, 0.8091, 0.5629], ["O", 0.6802, 0.5522, 0.7766], ["O", 0.022, 0.4568, 0.4583], ["O", 0.596, 0.974, 0.8423], ["O", 0.5331, 0.72, 0.6831], ["Ta", 0.7307, 0.8879, 0.8223], ["Ta", 0.3962, 0.6652, 0.8682], ["Sr", 0.0464, 0.7314, 0.7142], ["O", 0.9694, 0.7646, 0.5965], ["O", 0.606, 0.1071, 0.5981], ["O", 0.7209, 0.7223, 0.4541], ["Ta", 0.5342, 0.6355, 0.7878], ["O", 0.9731, 0.5861, 0.8448], ["O", 0.1478, 0.1148, 0.8831], ["O", 0.1235, 0.3875, 0.8175], ["O", 0.4329, 0.1396, 0.8016], ["O", 0.8736, 0.3762, 0.989], ["O", 0.9249, 0.4901, 0.5722], ["Ta", 0.2163, 0.5699, 0.5617], ["O", 0.6948, 0.4438, 0.8963], ["O", 0.9713, 0.0623, 0.9365], ["O", 0.1533, 0.1943, 0.572], ["O", 0.0719, 0.0116, 0.4477], ["Sr", 0.0276, 0.1085, 0.5197], ["O", 0.9814, 0.5694, 0.6684], ["O", 0.2588, 0.7383, 0.6775], ["O", 0.8812, 0.8764, 0.4234], ["O", 0.9359, 0.6078, 0.761], ["O", 0.7535, 0.3052, 0.4484], ["Ta", 0.6337, 0.9219, 0.731], ["Ta", 0.7438, 0.3452, 0.5028], ["O", 0.6559, 0.2039, 0.522], ["Ta", 0.2842, 0.2843, 0.5597], ["O", 0.8341, 0.9156, 0.8686], ["O", 0.9046, 0.3059, 0.5199], ["Ta", 0.8433, 0.574, 0.8028], ["Ta", 0.1936, 0.9275, 0.7787], ["O", 0.7415, 0.5613, 0.9625], ["O", 0.1194, 0.621, 0.9858], ["O", 0.7647, 0.9631, 0.7735], ["O", 0.8225, 0.5167, 0.4945], ["Ta", 0.0934, 0.4736, 0.8614], ["O", 0.6066, 0.8022, 0.7752], ["Ta", 0.9901, 0.4782, 0.5161], ["O", 0.5856, 0.9539, 0.6665], ["Ta", 0.2566, 0.0019, 0.4594], ["O", 0.2552, 0.0666, 0.7512], ["Ta", 0.8372, 0.833, 0.5668], ["Ta", 0.9152, 0.9121, 0.9204], ["O", 0.5267, 0.7151, 0.5189], ["Ta", 0.4978, 0.123, 0.8519], ["O", 0.2371, 0.0019, 0.5118], ["O", 0.5792, 0.6927, 0.8866], ["O", 0.1839, 0.3465, 0.9009], ["O", 0.2838, 0.4504, 0.9658], ["O", 0.3975, 0.1221, 0.6782], ["O", 0.8801, 0.1814, 0.8797], ["O", 0.8836, 0.961, 0.5367], ["O", 0.4469, 0.2667, 0.9554], ["O", 0.1573, 0.4071, 0.5323], ["O", 0.0368, 0.9087, 0.7654], ["O", 0.2582, 0.8288, 0.4443], ["Ta", 0.416, 0.1312, 0.7362], ["O", 0.5292, 0.6708, 0.9668], ["O", 0.4241, 0.751, 0.8218], ["O", 0.7672, 0.7179, 0.8255], ["O", 0.6196, 0.1203, 0.9838], ["O", 0.1316, 0.6333, 0.4216], ["O", 0.2441, 0.1799, 0.4461], ["O", 0.4015, 0.1881, 0.5929], ["O", 0.251, 0.7817, 0.7555], ["O", 0.3317, 0.4474, 0.5791], ["O", 0.3235, 0.7921, 0.8975], ["Ta", 0.656, 0.62, 0.4964], ["O", 0.2467, 0.566, 0.8651], ["O", 0.4473, 0.9086, 0.728], ["O", 0.6245, 0.1247, 0.4216], ["O", 0.558, 0.5412, 0.4515], ["O", 0.7371, 0.8888, 0.6083], ["O", 0.0633, 0.2533, 0.9637], ["O", 0.625, 0.4588, 0.523], ["O", 0.423, 0.6042, 0.7467], ["O", 0.7733, 0.6517, 0.6325], ["O", 0.5477, 0.7419, 0.6026], ["Sr", 0.3413, 0.3659, 0.8031], ["O", 0.0739, 0.8752, 0.8984], ["Ta", 0.4803, 0.0515, 0.6345], ["Ta", 0.6076, 0.5755, 0.925], ["Ta", 0.6663, 0.7765, 0.6492], ["O", 0.5053, 0.9655, 0.5356], ["O", 0.3922, 0.2218, 0.5189], ["O", 0.2206, 0.9324, 0.8343], ["O", 0.8255, 0.3972, 0.8187], ["Ta", 0.233, 0.9515, 0.8927], ["O", 0.4004, 0.2929, 0.7394], ["Ta", 0.9433, 0.5996, 0.6173], ["O", 0.5927, 0.0904, 0.7361], ["O", 0.0831, 0.623, 0.5246], ["O", 0.3851, 0.861, 0.9888]]}, "structure_after_r2scan": {"lattice_angstrom": [[10.88, 0.0, 0.0], [0.0, 10.88, 0.0], [0.0, 0.0, 33.232]], "sites_fractional": [["Si", 0.9876, 0.9728, 0.4078], ["Si", 0.2873, 0.2688, 0.4085], ["Si", 0.0385, 0.5197, 0.4116], ["Si", 0.2248, 0.7414, 0.4053], ["Si", 0.5158, 0.0281, 0.4069], ["Si", 0.7184, 0.2311, 0.4054], ["Si", 0.4836, 0.4837, 0.4116], ["Si", 0.7765, 0.7741, 0.4104], ["Si", 0.135, 0.374, 0.3705], ["Si", 0.3819, 0.1313, 0.364], ["Si", 0.1192, 0.8732, 0.3628], ["Si", 0.3775, 0.6284, 0.3711], ["Si", 0.6197, 0.3795, 0.3671], ["Si", 0.8787, 0.127, 0.3716], ["Si", 0.6267, 0.8758, 0.371], ["Si", 0.8793, 0.6203, 0.3728], ["Si", 0.0029, 0.252, 0.3293], ["Si", 0.2509, 0.0023, 0.3265], ["Si", 0.9937, 0.7431, 0.3261], ["Si", 0.2537, 0.5026, 0.3282], ["Si", 0.5035, 0.2548, 0.3244], ["Si", 0.7514, 0.0019, 0.3288], ["Si", 0.5021, 0.751, 0.3289], ["Si", 0.7528, 0.5024, 0.3286], ["Si", 0.125, 0.125, 0.2865], ["Si", 0.375, 0.375, 0.2865], ["Si", 0.125, 0.625, 0.2865], ["Si", 0.375, 0.875, 0.2865], ["Si", 0.625, 0.125, 0.2865], ["Si", 0.875, 0.375, 0.2865], ["Si", 0.625, 0.625, 0.2865], ["Si", 0.875, 0.875, 0.2865], ["Si", 0.0, 0.0, 0.2455], ["Si", 0.25, 0.25, 0.2455], ["Si", 0.0, 0.5, 0.2455], ["Si", 0.25, 0.75, 0.2455], ["Si", 0.5, 0.0, 0.2455], ["Si", 0.75, 0.25, 0.2455], ["Si", 0.5, 0.5, 0.2455], ["Si", 0.75, 0.75, 0.2455], ["Si", 0.125, 0.375, 0.2046], ["Si", 0.375, 0.125, 0.2046], ["Si", 0.125, 0.875, 0.2046], ["Si", 0.375, 0.625, 0.2046], ["Si", 0.625, 0.375, 0.2046], ["Si", 0.875, 0.125, 0.2046], ["Si", 0.625, 0.875, 0.2046], ["Si", 0.875, 0.625, 0.2046], ["Si", 0.0, 0.25, 0.1637], ["Si", 0.25, 0.0, 0.1637], ["Si", 0.0, 0.75, 0.1637], ["Si", 0.25, 0.5, 0.1637], ["Si", 0.5, 0.25, 0.1637], ["Si", 0.75, 0.0, 0.1637], ["Si", 0.5, 0.75, 0.1637], ["Si", 0.75, 0.5, 0.1637], ["Si", 0.125, 0.125, 0.1228], ["Si", 0.375, 0.375, 0.1228], ["Si", 0.125, 0.625, 0.1228], ["Si", 0.375, 0.875, 0.1228], ["Si", 0.625, 0.125, 0.1228], ["Si", 0.875, 0.375, 0.1228], ["Si", 0.625, 0.625, 0.1228], ["Si", 0.875, 0.875, 0.1228], ["Si", 0.9995, 0.9997, 0.0794], ["Si", 0.2525, 0.2464, 0.0811], ["Si", 0.9999, 0.5016, 0.085], ["Si", 0.2452, 0.7532, 0.0829], ["Si", 0.4999, 0.9982, 0.0814], ["Si", 0.7491, 0.2488, 0.0799], ["Si", 0.5001, 0.4966, 0.0811], ["Si", 0.7503, 0.7512, 0.0818], ["Si", 0.1225, 0.3781, 0.0452], ["Si", 0.3715, 0.1162, 0.0382], ["Si", 0.1251, 0.8725, 0.0379], ["Si", 0.3648, 0.6208, 0.0446], ["Si", 0.6219, 0.3741, 0.0369], ["Si", 0.8707, 0.1202, 0.0369], ["Si", 0.6251, 0.8717, 0.04], ["Si", 0.8807, 0.626, 0.0437], ["Si", 0.9807, 0.2792, 0.0049], ["Si", 0.2783, 0.9621, 0.9962], ["Si", 0.0179, 0.7242, 0.9995], ["Si", 0.22, 0.5202, 0.0036], ["Si", 0.5163, 0.2188, 0.9986], ["Si", 0.7217, 0.0129, 0.9959], ["Si", 0.4781, 0.7536, 0.0057], ["Si", 0.7813, 0.4847, 0.0033], ["O", 0.4482, 0.5042, 0.9115], ["Ta", 0.7813, 0.318, 0.8697], ["O", 0.1238, 0.5907, 0.605], ["O", 0.3884, 0.9384, 0.6039], ["O", 0.3834, 0.376, 0.4251], ["O", 0.7523, 0.7191, 0.5348], ["O", 0.3024, 0.7263, 0.5564], ["O", 0.7659, 0.9467, 0.9545], ["O", 0.3918, 0.0322, 0.8859], ["O", 0.4806, 0.5264, 0.8293], ["O", 0.4322, 0.0011, 0.4466], ["O", 0.2354, 0.9948, 0.9507], ["Ta", 0.3827, 0.7416, 0.7127], ["Ta", 0.0336, 0.2078, 0.9104], ["O", 0.9477, 0.7783, 0.96], ["O", 0.6464, 0.2164, 0.8567], ["O", 0.4108, 0.2758, 0.8729], ["O", 0.9634, 0.3751, 0.8907], ["Ta", 0.3508, 0.3589, 0.921], ["Ta", 0.5177, 0.1389, 0.5478], ["O", 0.747, 0.8379, 0.6958], ["Ta", 0.4487, 0.8175, 0.5599], ["O", 0.682, 0.5449, 0.7767], ["O", 0.0179, 0.46, 0.4563], ["O", 0.5956, 0.9702, 0.8423], ["O", 0.5307, 0.7167, 0.6807], ["Ta", 0.7303, 0.8857, 0.8228], ["Ta", 0.4009, 0.6615, 0.8701], ["Sr", 0.0485, 0.7172, 0.7149], ["O", 0.9634, 0.768, 0.5954], ["O", 0.5995, 0.1125, 0.5986], ["O", 0.7181, 0.7241, 0.4524], ["Ta", 0.5397, 0.6319, 0.7887], ["O", 0.9719, 0.5844, 0.8469], ["O", 0.1442, 0.1094, 0.8831], ["O", 0.123, 0.3897, 0.818], ["O", 0.4323, 0.1351, 0.8015], ["O", 0.8756, 0.3762, 0.9886], ["O", 0.9205, 0.4913, 0.5707], ["Ta", 0.2103, 0.5775, 0.5597], ["O", 0.6932, 0.4313, 0.9013], ["O", 0.9761, 0.0544, 0.9383], ["O", 0.1496, 0.2021, 0.5699], ["O", 0.0714, 0.0114, 0.4468], ["Sr", 0.0289, 0.11, 0.5174], ["O", 0.9727, 0.5691, 0.6662], ["O", 0.2595, 0.7275, 0.6783], ["O", 0.8812, 0.8763, 0.423], ["O", 0.9352, 0.6002, 0.7631], ["O", 0.7491, 0.3059, 0.4478], ["Ta", 0.6316, 0.9211, 0.7306], ["Ta", 0.7417, 0.3496, 0.5016], ["O", 0.6564, 0.2104, 0.5236], ["Ta", 0.2818, 0.2922, 0.5591], ["O", 0.836, 0.9121, 0.8678], ["O", 0.9043, 0.3104, 0.5174], ["Ta", 0.8421, 0.5685, 0.8051], ["Ta", 0.1917, 0.9181, 0.7794], ["O", 0.7474, 0.5657, 0.9632], ["O", 0.1197, 0.6198, 0.9855], ["O", 0.7614, 0.9614, 0.7736], ["O", 0.8193, 0.5216, 0.4933], ["Ta", 0.0948, 0.4721, 0.8628], ["O", 0.6061, 0.7995, 0.7737], ["Ta", 0.9868, 0.4815, 0.5132], ["O", 0.5756, 0.9528, 0.6646], ["Ta", 0.2562, 0.0016, 0.4585], ["O", 0.253, 0.057, 0.7514], ["Ta", 0.8325, 0.8375, 0.5655], ["Ta", 0.9133, 0.908, 0.9215], ["O", 0.5209, 0.7229, 0.5167], ["Ta", 0.495, 0.1203, 0.8523], ["O", 0.2381, 0.0011, 0.5112], ["O", 0.5817, 0.6868, 0.889], ["O", 0.1842, 0.3421, 0.9013], ["O", 0.2823, 0.448, 0.9661], ["O", 0.3905, 0.1219, 0.6783], ["O", 0.8724, 0.177, 0.886], ["O", 0.8836, 0.9654, 0.5364], ["O", 0.4477, 0.2643, 0.9562], ["O", 0.156, 0.4149, 0.53], ["O", 0.0359, 0.8952, 0.7655], ["O", 0.2577, 0.8288, 0.4435], ["Ta", 0.4105, 0.1278, 0.7364], ["O", 0.5286, 0.6671, 0.9689], ["O", 0.4316, 0.7472, 0.8237], ["O", 0.7567, 0.7114, 0.8263], ["O", 0.6207, 0.1202, 0.9836], ["O", 0.1311, 0.6344, 0.421], ["O", 0.2436, 0.18, 0.4455], ["O", 0.3976, 0.1966, 0.5926], ["O", 0.2542, 0.7743, 0.7563], ["O", 0.3247, 0.4553, 0.5786], ["O", 0.3231, 0.7881, 0.8978], ["Ta", 0.65, 0.6251, 0.4945], ["O", 0.2507, 0.5612, 0.8658], ["O", 0.4462, 0.9039, 0.7273], ["O", 0.6234, 0.125, 0.421], ["O", 0.5534, 0.5443, 0.4502], ["O", 0.7326, 0.8954, 0.6069], ["O", 0.063, 0.2496, 0.9649], ["O", 0.6223, 0.4648, 0.5212], ["O", 0.43, 0.6001, 0.7471], ["O", 0.7667, 0.6568, 0.629], ["O", 0.5408, 0.7514, 0.5999], ["Sr", 0.3407, 0.3638, 0.805], ["O", 0.073, 0.8693, 0.8991], ["Ta", 0.4714, 0.0545, 0.6336], ["Ta", 0.6082, 0.5718, 0.9285], ["Ta", 0.6604, 0.7812, 0.6466], ["O", 0.5039, 0.9735, 0.5341], ["O", 0.3911, 0.2301, 0.5187], ["O", 0.2179, 0.9251, 0.8348], ["O", 0.8215, 0.3944, 0.8215], ["Ta", 0.2299, 0.9468, 0.8937], ["O", 0.3903, 0.2887, 0.7403], ["Ta", 0.9379, 0.6017, 0.6148], ["O", 0.5873, 0.0893, 0.735], ["O", 0.0755, 0.6281, 0.5231], ["O", 0.3856, 0.8591, 0.9884]]}, "definitions": "The barrier for holes is the channel's valence edge less the insulator's, and that for electrons is the insulator's conduction edge less the channel's. By our own rule, the glass's valence edge passes over one filled level for every 20 anions, which in oxides usually puts it 0.2 to 0.7 eV under the highest, and with nitrogen can put it further. Its conduction edge passes over up to as many empty levels that are spread over fewer than ten atoms.", "run_times": ["r²SCAN and HSE06 on the channel's crystal in our DFT code (8 atoms): 26 s on 16 vCPUs (Intel Xeon).", "melt, quench and vibrations of the glass with PET-MAD, 6 runs (97 atoms): 2,061 to 2,220 s each on 4 vCPUs (AMD EPYC).", "r²SCAN relaxation of the glass in our DFT code, 6 runs (97 atoms): 237 to 556 s each on 16 vCPUs (AMD EPYC, Intel Xeon).", "levels of the glass in our DFT code, once with HSE06 and twice with dielectric-dependent PBE0, 6 runs (97 atoms): 220 to 418 s each on 16 vCPUs (AMD EPYC, Intel Xeon).", "melt and quench of the insulator on the channel with PET-MAD, 10 runs (208 atoms): 887 to 1,554 s each on 16 vCPUs (AMD EPYC).", "r²SCAN relaxation of the stack in our DFT code, 10 runs (208 atoms): 85 to 302 s each on 16 vCPUs (AMD EPYC)."]}